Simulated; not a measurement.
{"formula": "NdAsO4", "space_group": "I4_1/a", "property": "effective masses", "method": {"name": "r²SCAN without spin–orbit coupling or phonons, as the bare bands' conductivity masses, averaged over each edge's carriers at 300 K", "program": "Our DFT code and BoltzTraP2 26.3.1"}, "notes": ["A carrier's mass is the harmonic mean over directions.", "The distance to the next band is the least at one k-point, among the states within 0.1 eV of the edge.", "Real 4f levels, which are left out, can lie within the gap, and then take the place of a band edge.", "The remaining notes are on the crystal's structure and ground state.", "Nd is calculated as trivalent, with its 4f electrons held in the core, so their moment and levels are left out. Its PAW file is pslibrary's, regenerated with an added f projector that was set by agreement with VASP.", "The gap in r²SCAN is usually too narrow, but the 4f levels that are left out, above all Pr's and Tb's, can really lie inside a wide gap, and make the real one narrower still."], "caution": "Some of these results are doubtful; see the notes after them.", "values": {"electron_mass_mₑ": 0.74, "electron_masses_by_direction_mₑ": {"in the ab plane": 0.65, "along c": 1.0}, "electron_density_of_states_mass_mₑ": 0.88, "effective_density_of_conduction_states_at_300_K_per_cm3": 2.1e+19, "conduction_bottom_at": "Γ", "distance_to_the_next_conduction_band_eV": 0.96, "hole_mass_mₑ": 5.0, "hole_masses_by_direction_mₑ": {"in the ab plane": 4.5, "along c": 6.6}, "hole_density_of_states_mass_mₑ": 9.5, "effective_density_of_valence_states_at_300_K_per_cm3": 7.3e+20, "valence_top_at": "Γ", "distance_to_the_next_valence_band_eV": 0.0}, "structure": {"origin_choice": 2, "cell": {"a": 5.121, "c": 11.634}, "sites": [["Nd", "4a", 0, 0.25, 0.125], ["As", "4b", 0, 0.25, 0.625], ["O", "16f", 0.1351, 0.004, 0.7024]], "relaxed_in": "r²SCAN", "starting_structure": "a calculated one from the Materials Project"}, "ground_state": {"method": "r²SCAN", "program": "our DFT code", "energy_above_hull_meV_per_atom": 0, "magnetic_order_without_4f_moments": "none"}, "notes_on_the_results": {"notes": ["Two bands meet at the valence top."], "on_the_method": {"known_error": "We have no test on bands as narrow as its holes', whose masses depend strongly on the functional, and whose real carriers often hop as small polarons."}}, "run_times": {"this_property": ["Our DFT code, r²SCAN single point with band energies (12 atoms, 75 k-points, bands at 67 k-points): 15 s on 4 vCPUs (AMD EPYC).", "Our DFT code, r²SCAN single point with band energies, 4 runs (12 atoms, 75 k-points): from 9 s (bands at 260 k-points) to 13 s (bands at 320 k-points) on 16 vCPUs (AMD EPYC), summing to 42 s.", "BoltzTraP2, band interpolation and Boltzmann transport (12 atoms, 5 bands, 585 irreducible k-points): 11 s on 4 vCPUs (AMD EPYC).", "Together these used 13 vCPU-minutes."]}}